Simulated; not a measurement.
{"formula": "KGeON", "space_group": "Pca2_1", "property": "effective masses", "method": {"name": "r²SCAN without spin–orbit coupling or phonons, as the bare bands' conductivity masses, averaged over each edge's carriers at 300 K", "program": "The DFT code and BoltzTraP2 26.3.1", "known_error": "We have no test on bands as narrow as its holes', whose masses depend strongly on the functional, and whose real carriers often hop as small polarons, while in our tests the electrons' masses of 12 semiconductors were 8% off HSE06's."}, "notes": ["A carrier's mass is the harmonic mean over directions.", "The distance to the next band is the least at one k-point, among the states within 0.1 eV of the edge.", "The remaining notes are on the crystal's structure and ground state.", "The gap in r²SCAN is typically 20 to 30% too narrow, by our tests."], "structure": {"cell": {"a": 5.744, "b": 8.073, "c": 5.23}, "sites": [["K", "4a", 0.0461, 0.1372, 0], ["Ge", "4a", 0.091, 0.5949, 0.0302], ["O", "4a", 0.0295, 0.8044, 0.9964], ["N", "4a", 0.127, 0.5413, 0.3748]], "relaxed_in": "r²SCAN", "starting_structure": "a calculated one from the Materials Project"}, "values": {"electron_mass_mₑ": 0.37, "electron_masses_by_direction_mₑ": {"along c": 0.3, "along a": 0.35, "along b": 0.51}, "electron_density_of_states_mass_mₑ": 0.37, "effective_density_of_conduction_states_at_300_K_per_cm3": 5.7e+18, "conduction_bottom_at": "Γ", "distance_to_the_next_conduction_band_eV": 2.04, "hole_mass_mₑ": 3.9, "hole_masses_by_direction_mₑ": {"along a": 2.9, "along c": 3.2, "along b": 8.4}, "hole_density_of_states_mass_mₑ": 4.2, "effective_density_of_valence_states_at_300_K_per_cm3": 2.2e+20, "valence_top_at": "Γ", "distance_to_the_next_valence_band_eV": 0.04}, "ground_state": {"method": "r²SCAN", "program": "dft", "energy_above_hull_meV_per_atom": 0, "magnetic_order": "none"}, "run_times": {"this_property": ["r²SCAN single point with band energies, 5 runs (16 atoms, 36 k-points): from 10 s (bands at 54 k-points) to 20 s (bands at 320 k-points) on 16 vCPUs (AMD EPYC), summing to 75 s.", "r²SCAN single point with band energies (16 atoms, 36 k-points, bands at 26 k-points): 19 s on 4 vCPUs (AMD EPYC).", "BoltzTraP2, band interpolation and Boltzmann transport (16 atoms, 5 bands, 327 irreducible k-points): 15 s on 4 vCPUs (AMD EPYC).", "Together these used 22 vCPU-minutes."]}}